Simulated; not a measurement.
{"formula": "Li2SrCaBr6", "space_group": "R3", "property": "refractive index and optical absorption", "method": {"name": "r²SCAN+rVV10 by independent particles, moved to HSE06's gap, without excitons, local fields, phonons or spin–orbit coupling", "program": "dft", "known_error": "In our tests on 54 crystals with direct gaps over 1.2 eV, it missed the refractive index measured below the gap by 3% on average, while Abbe numbers were about a quarter too high, and absorption near the edge was often only half the measured."}, "notes": ["The onsets rest on HSE06's gap, which is too narrow in such halides, and leave out excitons, which lower a real edge and so take back part of that error. In our tests on five, that gap lay from 1.5 eV under the measured edge of absorption to 0.3 above it.", "The remaining notes are on the crystal's structure and ground state.", "The gap of a halide in r²SCAN+rVV10 is typically 25 to 35% too narrow, by our tests."], "caution": "Some of these results are doubtful; see the notes after them.", "structure": {"cell": {"a": 7.143, "c": 19.249}, "sites": [["Li", "3a", 0, 0, 0], ["Li", "3a", 0, 0, 0.4961], ["Sr", "3a", 0, 0, 0.1996], ["Ca", "3a", 0, 0, 0.6939], ["Br", "9b", 0.0034, 0.3655, 0.7582], ["Br", "9b", 0.0069, 0.6171, 0.2604]], "relaxed_in": "r²SCAN+rVV10", "starting_structure": "a calculated one from the Alexandria database"}, "values": {"refractive_index_at_long_wavelengths": 1.78, "electronic_permittivity": 3.19, "refractive_index_at_589_nm": 1.82, "refractive_index_at_589_nm_by_polarisation": {"across c": 1.82, "along c": 1.81}, "birefringence_at_long_wavelengths": 0.011, "birefringence_at_589_nm": 0.012, "abbe_number": 35, "onset_of_direct_absorption_at_1_per_μm_eV": 5.96, "onset_above_band_gap_eV": 0.08, "onset_of_direct_absorption_at_10_per_μm_eV": 6.5, "direct_absorption_at_589_nm_per_μm": 0, "efficiency_of_an_ideal_solar_cell_0.5_μm_thick_by_direct_absorption_percent": 0.0}, "ground_state": {"method": "r²SCAN+rVV10", "program": "dft", "energy_above_hull_meV_per_atom": 34, "magnetic_order": "none"}, "notes_on_the_results": {"notes": ["Every transition is moved up by 0.56 eV, which makes the least direct gap 5.89 eV, as in HSE06. That is also its band gap.", "The transition across r²SCAN+rVV10's least direct gap, at Γ, is allowed: its Kane energy 2|p|²/m is 2.93 eV, as a mean over polarisations (0.00 across c and 8.8 along c). Another strong transition lies only 0.09 eV higher, and isn't counted.", "Some polarisation reaches 1 per μm at 5.91 eV, and at 5.99 eV all of them do, a spread of 0.08 eV. By axis, it is first reached at 5.99 eV across c and 5.91 eV along c.", "Up to 13 eV, the mean ε₂, smoothed by 0.1 eV, has a peak of 5.6 at 7.9 eV.", "Spin–orbit coupling, which is left out, narrows the least direct gap by 0.15 eV, and may move the onsets by as much."]}, "run_times": {"this_property": ["HSE06 single point with band energies (10 atoms, 25 k-points, bands at 4 k-points): 21 s on 16 vCPUs (Intel Xeon).", "r²SCAN+rVV10 single point with independent-particle optics (10 atoms, 4×4×4 k-mesh, 95 bands, k·p interpolation between the k-points): 62 s on 4 vCPUs (Intel Xeon).", "r²SCAN+rVV10 single point with independent-particle optics (10 atoms, 4×4×4 k-mesh, 1 k-point for the optics, 39 empty bands): 54 s on 4 vCPUs (Intel Xeon).", "Together these used 13 vCPU-minutes."]}}